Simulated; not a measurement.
{"formula": "MgPd3", "space_group": "Pm-3m", "property": "relaxed structure and formation energy", "method": {"name": "r²SCAN", "program": "dft", "known_error": "On alloys and other crystals with few anions or none in our tests, it missed measured formation enthalpies by 0.05 eV per atom and volumes by 1.5% on average. Its competing phases and elements may have used one too. Put on one zero, their energies agreed within 0.13 meV per atom in nine of ten, but about one magnetic run in fifty ended in another state."}, "notes": ["A learned potential took the relaxation's first steps, and DFT finished it. No distortion of lower symmetry was looked for, except any that an order of spins or orbitals brings, so the crystal may be unstable against one.", "The hull is built from a list of measured and predicted phases of these elements, in the same method. Most of those were relaxed by a learned potential and then loosely by DFT, which in a few left the potential's cell as it was.", "In our tests the cohesive energies of 22 transition metals missed by 0.4 eV per atom on average, and a compound carries its elements' errors in proportion.", "The states at the Fermi level are averaged over about 0.1 eV.", "A real form can lie above another if it is made at high pressure or temperature. DFT can also misrank two forms, as r²SCAN puts rutile above anatase, and hcp Co above bcc."], "structure": {"cell": {"a": 3.931}, "sites": [["Mg", "1a", 0, 0, 0], ["Pd", "3c", 0, 0.5, 0.5]], "relaxed_in": "r²SCAN", "before_relaxation": {"source": "a calculated one from the Materials Project", "space_group": "Pm-3m", "cell": {"a": 3.936}, "sites": [["Mg", "1a", 0, 0, 0], ["Pd", "3c", 0, 0.5, 0.5]]}}, "values": {"formation_energy_eV_per_atom": -0.462, "energy_above_hull_meV_per_atom": 8, "cohesive_energy_eV_per_atom": 3.97, "band_gap_eV": 0.0, "states_at_fermi_level_per_eV_per_atom": 0.91, "unenhanced_sommerfeld_coefficient_mJ_per_K2_per_mol_of_atoms": 2.15, "density_g_per_cm3": 9.39, "volume_Å3_per_atom": 15.19, "magnetic_order": "none", "dimensions_of_bonding": 3, "is_polar": false, "nearest_neighbours_Å": {"Mg–Pd": 2.78}, "neighbours": {"Mg": "12 Pd at 2.78 Å [cuboctahedron]", "Pd": "4 Mg at 2.78 Å and 8 Pd at 2.78 Å [cuboctahedron]"}, "shortest_distances_of_other_pairs_Å": {"Mg–Mg": 3.93}, "lowest_mixture_of_other_formulas": [{"formula": "MgPd4", "space_group": "I4/m", "share_of_atoms": 0.625, "formation_energy_eV_per_atom": -0.387, "structure_is_from": "Alexandria"}, {"formula": "MgPd2", "space_group": "Pnma", "share_of_atoms": 0.375, "formation_energy_eV_per_atom": -0.587, "structure_is_from": "the Materials Project"}], "energy_above_that_mixture_meV_per_atom": 0}, "notes_on_the_results": {"notes": ["The formation energy is relative to hcp Mg and fcc Pd (ferromagnetic in r²SCAN, unlike the real metal; the moments lower it by about 10 meV per atom).", "The crystal lies 8 meV per atom above another structure of this formula, one from the Materials Project in space group I4/mmm. That structure has a formation energy of −0.471 eV per atom and 15.2 Å³ per atom, and is listed with 8 atoms in its primitive cell. On its own mesh of k-points, that structure's gap is zero in r²SCAN. The Materials Project or the COD lists a sample in that space group.", "The relaxed crystal is itself among the listed phases, one from the Materials Project, and the Materials Project or the COD lists a sample in its space group.", "No lower state came from starting with parallel or opposed spins. The first, coarse run had moments, which died in the relaxation."]}, "run_times": {"relaxation_and_ground_state": ["r²SCAN single point, 11 runs: from 4 s (4 atoms, 500 k-points, light settings) to 15 s (8 atoms, 432 k-points, spin-polarised, light settings) on 4 vCPUs (AMD EPYC), summing to 80 s.", "r²SCAN relaxation, 3 runs (4 atoms, 4 steps): from 9 s (686 k-points, spin-polarised) to 13 s (3,456 k-points) on 4 vCPUs (AMD EPYC), summing to 32 s.", "r²SCAN single point with band energies (4 atoms, 686 k-points, bands at 140 k-points): 7 s on 4 vCPUs (AMD EPYC).", "Together these used 7.9 vCPU-minutes."]}}